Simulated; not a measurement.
{"formula": "K3NpCl6", "space_group": "P2_1/c", "property": "band gap", "method": {"name": "HSE06, without phonons or spin–orbit coupling", "program": "dft", "known_error": "We have no test on such magnets, and in our tests on four magnetic dioxides of actinides HSE06 missed the measured gap by 0.3 eV on average."}, "notes": ["Spin–orbit coupling, which is left out, splits a partly filled f shell, and may change this gap markedly.", "Coordinates of k are in the reciprocal axes of the conventional cell.", "The remaining notes are on the crystal's structure and ground state.", "A partly filled 5f shell has several states in r²SCAN, and a calculation can end in one that is up to 0.1 eV per atom above the lowest, with another gap and another ranking of the magnetic orders.", "The ground state's moments on neptunium are the spins alone, without the orbital moments that spin–orbit coupling brings. The real moments on neptunium, and their order, may be quite different, or they may vanish.", "r²SCAN puts the filled 5f levels of neptunium too high and the empty ones too low, so the real gap may be much wider than r²SCAN's, as it was by 1.5 to 2 eV in our tests of three dioxides.", "r²SCAN+rVV10 can choose the wrong magnetic order, or give one to a crystal that really has none."], "caution": "The crystal's structure or ground state is in some doubt; see the notes after the results.", "values": {"band_gap_eV": 3.82, "gap_type": "direct", "valence_top_at": "zone-boundary point k = (0.5, 0, 0)", "conduction_bottom_at": "zone-boundary point k = (0.5, 0, 0)", "least_direct_gap_eV": 3.82, "band_gap_with_spin_orbit_eV": null}, "structure": {"cell": {"a": 7.306, "b": 8.022, "c": 12.661, "beta": 123.2}, "sites": [["K", "2a", 0, 0, 0], ["K", "4e", 0.212, 0.0856, 0.7468], ["Np", "2d", 0.5, 0, 0.5], ["Cl", "4e", 0.1331, 0.1776, 0.4355], ["Cl", "4e", 0.261, 0.7097, 0.4244], ["Cl", "4e", 0.4062, 0.0642, 0.2627]], "relaxed_in": "r²SCAN+rVV10", "starting_structure": "a calculated one from the Alexandria database"}, "ground_state": {"method": "r²SCAN+rVV10", "program": "dft", "energy_above_hull_meV_per_atom": 44, "band_gap_eV": 1.9, "band_gap_with_spin_orbit_eV": 1.75, "magnetic_order": "ferromagnetic", "kind_of_order_is_decided_in_this_method": false}, "notes_on_the_results": {"notes": ["Both edges belong to the majority spin.", "The valence bands are as high at Γ, to within 0.01 eV.", "HSE06 with spin–orbit coupling isn't set up here for magnets. The change that the coupling makes in r²SCAN+rVV10 would leave a gap of 3.66 eV, but what it does to this partly filled shell there needn't hold in HSE06.", "The remaining notes are on the crystal's structure and ground state.", "The magnetic order is undecided, since the lowest states are too close to rank with confidence. The spins lie 7.3 Å or more apart and hardly couple, so they would be paramagnetic at all but the lowest temperatures."]}, "run_times": {"this_property": ["HSE06 single point with band energies (20 atoms, 12 k-points, bands at 7 k-points, spin-polarised): 7.2 min on 16 vCPUs (AMD EPYC).", "HSE06 single point with band energies (20 atoms, 12 k-points, bands at 7 k-points, spin-polarised): 5.8 min on 32 vCPUs (Intel Xeon).", "PBEsol+U single point, 3 runs (20 atoms, 4 k-points, spin-polarised): 30 s to 1.9 min each on 4 vCPUs (Intel Xeon), summing to 3.8 min.", "PBEsol+U search for the lowest filling of the orbitals (20 atoms, 4 k-points, spin-polarised, light settings): 5.9 min on 4 vCPUs (Intel Xeon).", "Together these used 5.7 vCPU-hours."]}}